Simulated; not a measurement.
{"material": "amorphous SiO₂/largely crystalline HfO₂ with an oxide layer of 50% C and 50% Ca", "family": "dipole layers between amorphous silica and largely crystalline hafnia", "design": {"dopant": "C", "codopant": "Ca", "share": 50}, "added_cations_1e14_per_cm2": {"C": 3.63, "Ca": 3.63}, "method": "Learned potentials made this structure. NEP89 quenched the two films, and PET-MAD relaxed them, and then, with every mass set to 25 u, melted the middle of the stack at 5000 K, held it at 3200 K for 4.5 ps, cooled it to 1400 K in 9 ps and then to 100 K, and relaxed it. r²SCAN at 500 eV (PAW, Γ point, dipole correction) then relaxed it for up to 12 steps, towards 0.12 eV/Å. Atoms tagged 0 stayed where the potentials put them, and those tagged 2 moved as one body. The undoped stacks' and crystalline oxides' values were calculated beforehand in the DFT code, with the same PAW files. A threshold shift is the vacuum step of a blank, which is the same stack with a layer of HfO₂, less this stack's. In trials with C alone, no chain of bonds joined the silica to the hafnia in 12 of 16 cells. The shift of such a cell is that of two separate faces with the oxide between them, and not of a bonded gate stack. About half of the carbon was free CO₂.", "check_against_measurements": "This method missed its check: for six elements, differences between mean shifts were 0.32 V off, where 0.25 was allowed and predicting no change gives 0.44. That supports a large change's direction, and not its size. The other quantities are unchecked. No measured shift was compared for C. No measured shift was compared for Ca.", "limits": "There is no silicon channel, gate metal or fixed charge, and the layer was put at the interface by hand. The potentials have no explicit long-range electrostatics. PET-MAD's energies favour large dipoles more than r²SCAN's do, so it probably exaggerates differences between layers. The slab's free faces can set its gap. The melt's height is fixed by an assumed volume for each oxide, which the added thickness mostly repeats.", "note": "This is one small glass. Its step scatters from glass to glass by 0.6 to 1.2 V, depending on the layer, so only the mean of many is a prediction. A state's shares are as the DFT code divides it among the atoms, and another division would give other shares.", "zero_of_the_shifts": "The blank only adds HfO₂ to HfO₂, which should shift nothing, yet its vacuum step lies 0.26 ± 0.05 V from that of the stack with no layer, for an unknown cause. So the zero of these shifts is unsure by about that much, and those from the blank were mostly more negative than the measured ones.", "threshold_shift_of_all_cells_V": {"mean": -0.777, "standard_error": 0.092, "cells": 124, "mean_from_the_stack_with_no_layer": -0.517}, "r2SCAN": {"vacuum_step_hafnia_less_silica_eV": -0.149, "slab_gap_eV": 4.179, "highest_filled_state_shares": {"O": 0.95, "Si": 0.0, "Hf": 0.05, "Ca": 0.0, "C": 0.0}, "lowest_empty_state_shares": {"O": 0.69, "Si": 0.17, "Hf": 0.04, "Ca": 0.06, "C": 0.04}, "threshold_shift_V": -1.85, "largest_force_left_eV_per_angstrom": 1.164, "dopants": {"C": {"effective_coordination_number": 2.47, "oxygen_bond_angstrom": 1.223, "share_of_its_oxygens_on_Si": 0.1, "share_of_its_oxygens_on_Hf": 0.2}, "Ca": {"effective_coordination_number": 4.69, "oxygen_bond_angstrom": 2.321, "share_of_its_oxygens_on_Si": 0.4, "share_of_its_oxygens_on_Hf": 0.33}}, "Si_O_Si_bridges": 44, "oxygens_on_one_Si": 8, "O_O_bonds": 0}, "HSE06_on_that_structure": {"vacuum_step_hafnia_less_silica_eV": -0.187, "slab_gap_eV": 5.166}, "structure_from_the_learned_potentials": {"cell_angstrom": [10.5, 10.5, 29.0], "elements": "O O O O Si O O Si O O O Si O O Si O O Si O O O O O O O O O O Si O Si O Si O O Si O Si O O O O Si O Si O O Si O O Si Si Si O O Si O O O O O Si Si O Si Si O Si Si Si O O O O O O O O O O O Hf Hf O Hf Hf O O O O O O O O O O O O O Hf O Hf O Hf O O O Hf O O O O Hf O O O O O Hf O Hf O Hf Hf Hf Hf Hf Hf Hf Hf O O O Hf Hf O O Hf O O O Hf O Hf O O Ca C O C O Ca O O C O O Ca O O C O O Ca", "tags": "10111101010011110011001101001001100010001001010101010111000000010100100111211111222121211122212122222212121112221111221211211111212212222222111211111111111111111111", "positions_angstrom": [[1.357, 1.875, 9.752], [8.316, 8.392, 5.206], [4.625, 4.902, 12.126], [2.154, 0.196, 11.618], [2.54, 1.635, 10.901], [6.868, 5.428, 15.268], [6.318, 6.711, 5.028], [5.117, 5.342, 10.681], [1.421, 1.264, 5.282], [6.452, 0.804, 10.008], [6.534, 1.057, 5.707], [5.37, 5.598, 5.719], [4.663, 9.457, 10.088], [4.119, 5.063, 9.408], [8.938, 8.96, 11.181], [6.947, 8.423, 14.943], [9.181, 1.003, 5.348], [1.27, 0.757, 8.579], [8.289, 10.34, 11.771], [7.574, 2.466, 11.68], [0.269, 9.429, 5.482], [5.67, 9.144, 5.514], [8.607, 7.554, 11.928], [3.411, 7.523, 8.757], [2.613, 5.385, 7.323], [9.332, 6.137, 9.866], [7.86, 4.992, 7.884], [8.038, 2.604, 7.064], [7.873, 3.848, 10.86], [3.978, 0.631, 5.482], [2.709, 4.539, 5.938], [0.344, 5.908, 12.074], [3.969, 8.033, 10.192], [3.137, 3.019, 6.236], [5.168, 0.045, 7.78], [8.206, 8.943, 8.107], [1.364, 9.794, 9.288], [0.126, 0.5, 5.865], [1.202, 4.577, 5.346], [2.591, 0.856, 7.652], [2.555, 2.719, 12.06], [9.595, 8.329, 7.528], [6.825, 8.054, 5.789], [5.111, 7.002, 10.717], [2.78, 1.459, 6.151], [6.5, 4.537, 10.33], [8.992, 4.563, 5.544], [9.402, 6.15, 11.532], [10.44, 6.802, 5.554], [5.324, 2.314, 13.794], [10.389, 5.257, 6.027], [1.53, 9.402, 10.86], [3.793, 6.082, 8.163], [0.042, 9.076, 11.359], [9.001, 3.632, 9.716], [7.112, 0.91, 11.476], [3.939, 5.173, 5.051], [8.042, 10.459, 7.541], [7.034, 8.044, 7.418], [0.086, 0.824, 7.478], [4.993, 6.322, 7.12], [9.786, 8.22, 5.913], [7.77, 4.099, 6.534], [8.303, 8.907, 9.694], [9.235, 4.966, 8.753], [5.001, 0.358, 9.382], [6.305, 4.276, 5.876], [5.329, 0.082, 6.157], [8.014, 5.336, 16.404], [7.97, 1.132, 6.429], [10.423, 5.112, 7.661], [2.595, 8.17, 11.093], [2.612, 4.45, 14.491], [9.974, 3.411, 20.291], [5.795, 7.028, 23.918], [9.76, 5.232, 18.569], [4.704, 3.548, 20.23], [7.208, 5.61, 17.889], [4.677, 10.445, 20.263], [4.763, 8.572, 18.202], [8.558, 1.776, 22.156], [1.838, 8.773, 23.544], [4.424, 0.024, 22.445], [3.443, 3.69, 16.368], [9.672, 3.526, 22.445], [6.082, 5.299, 19.785], [5.836, 5.271, 21.962], [9.953, 7.105, 20.279], [9.152, 9.085, 14.678], [8.879, 6.707, 16.475], [8.237, 7.022, 23.97], [2.985, 0.024, 23.969], [3.309, 5.274, 22.157], [1.73, 0.114, 15.196], [0.544, 7.026, 23.916], [1.979, 3.507, 20.016], [5.795, 3.524, 23.92], [0.587, 8.772, 21.959], [2.986, 3.524, 23.972], [1.837, 5.274, 23.544], [8.236, 0.023, 23.969], [7.09, 8.773, 23.546], [2.268, 1.706, 18.261], [1.838, 1.772, 23.545], [2.276, 8.788, 18.314], [0.586, 5.274, 21.958], [9.935, 0.008, 20.329], [0.817, 8.778, 19.852], [4.67, 7.048, 20.33], [3.308, 1.775, 22.156], [8.56, 8.773, 22.155], [8.557, 5.275, 22.154], [8.76, 7.126, 18.517], [4.675, 5.397, 18.347], [1.936, 7.034, 20.2], [9.981, 8.848, 18.327], [8.236, 3.525, 23.972], [5.836, 1.766, 21.962], [3.32, 7.009, 18.783], [0.585, 1.765, 21.96], [3.414, 3.527, 18.548], [7.19, 10.49, 20.142], [7.088, 1.772, 23.546], [6.088, 8.732, 19.792], [3.388, 0.032, 18.726], [0.78, 5.248, 19.85], [0.862, 1.776, 19.839], [8.804, 3.315, 18.472], [4.423, 3.525, 22.449], [6.104, 1.792, 19.774], [2.986, 7.024, 23.97], [5.836, 8.772, 21.962], [1.978, 0.027, 20.155], [9.674, 0.025, 22.443], [7.088, 5.274, 23.547], [3.308, 8.774, 22.155], [0.545, 3.526, 23.914], [4.424, 7.026, 22.446], [5.796, 0.025, 23.918], [0.544, 0.024, 23.916], [7.225, 3.602, 19.786], [8.655, 10.483, 18.743], [3.801, 5.848, 15.747], [9.674, 7.025, 22.443], [7.474, 8.827, 18.21], [4.712, 1.726, 18.343], [5.665, 6.905, 16.523], [5.204, 1.073, 13.522], [8.362, 4.903, 12.021], [8.07, 8.719, 14.822], [2.418, 8.405, 15.052], [2.301, 5.006, 12.328], [4.308, 0.365, 14.009], [2.181, 5.33, 18.324], [3.29, 4.717, 15.561], [7.224, 7.005, 19.991], [3.932, 1.43, 10.011], [6.356, 4.313, 13.492], [8.666, 3.873, 16.529], [7.511, 1.631, 18.255], [2.071, 9.499, 15.115], [10.006, 1.656, 18.327], [6.048, 0.503, 12.663], [2.926, 2.188, 14.333]]}, "structure_after_r2SCAN": {"cell_angstrom": [10.5, 10.5, 29.0], "elements": "O O O O Si O O Si O O O Si O O Si O O Si O O O O O O O O O O Si O Si O Si O O Si O Si O O O O Si O Si O O Si O O Si Si Si O O Si O O O O O Si Si O Si Si O Si Si Si O O O O O O O O O O O Hf Hf O Hf Hf O O O O O O O O O O O O O Hf O Hf O Hf O O O Hf O O O O Hf O O O O O Hf O Hf O Hf Hf Hf Hf Hf Hf Hf Hf O O O Hf Hf O O Hf O O O Hf O Hf O O Ca C O C O Ca O O C O O Ca O O C O O Ca", "tags": "10111101010011110011001101001001100010001001010101010111000000010100100111211111222121211122212122222212121112221111221211211111212212222222111211111111111111111111", "positions_angstrom": [[1.341, 1.88, 9.742], [8.316, 8.392, 5.206], [4.644, 4.855, 12.092], [2.135, 0.21, 11.603], [2.519, 1.654, 10.902], [6.865, 5.805, 14.705], [6.318, 6.711, 5.028], [5.135, 5.346, 10.674], [1.421, 1.264, 5.282], [6.428, 0.808, 9.986], [6.534, 1.057, 5.707], [5.37, 5.598, 5.719], [4.631, 9.462, 10.076], [4.14, 5.065, 9.395], [8.898, 8.978, 11.185], [7.117, 9.016, 14.463], [9.181, 1.003, 5.348], [1.27, 0.757, 8.579], [8.204, 10.329, 11.8], [7.524, 2.462, 11.666], [0.269, 9.429, 5.482], [5.67, 9.144, 5.514], [8.588, 7.561, 11.906], [3.4, 7.517, 8.751], [2.613, 5.385, 7.323], [9.297, 6.146, 9.848], [7.86, 4.992, 7.884], [8.038, 2.604, 7.064], [7.886, 3.837, 10.843], [3.978, 0.631, 5.482], [2.709, 4.539, 5.938], [0.353, 5.97, 11.997], [3.938, 8.041, 10.189], [3.137, 3.019, 6.236], [5.168, 0.045, 7.78], [8.206, 8.943, 8.107], [1.355, 9.797, 9.282], [0.126, 0.5, 5.865], [1.202, 4.577, 5.346], [2.591, 0.856, 7.652], [2.533, 2.757, 12.038], [9.595, 8.329, 7.528], [6.825, 8.054, 5.789], [5.07, 7.005, 10.728], [2.78, 1.459, 6.151], [6.534, 4.568, 10.313], [8.992, 4.563, 5.544], [9.387, 6.164, 11.516], [10.44, 6.802, 5.554], [5.234, 2.306, 13.736], [10.389, 5.257, 6.027], [1.502, 9.415, 10.859], [3.793, 6.082, 8.163], [-0.003, 9.149, 11.354], [9.013, 3.619, 9.696], [7.033, 0.905, 11.478], [3.939, 5.173, 5.051], [8.042, 10.459, 7.541], [7.034, 8.044, 7.418], [0.086, 0.824, 7.478], [4.993, 6.322, 7.12], [9.786, 8.22, 5.913], [7.77, 4.099, 6.534], [8.285, 8.932, 9.691], [9.235, 4.966, 8.753], [4.973, 0.364, 9.378], [6.305, 4.276, 5.876], [5.329, 0.082, 6.157], [8.028, 5.541, 15.801], [7.97, 1.132, 6.429], [10.423, 5.112, 7.661], [2.558, 8.175, 11.072], [2.636, 4.913, 14.334], [10.165, 3.413, 19.602], [6.036, 7.033, 23.267], [9.895, 5.238, 17.886], [4.954, 3.479, 19.655], [7.273, 5.868, 17.271], [4.909, 10.48, 19.597], [4.942, 8.675, 17.566], [8.798, 1.782, 21.505], [2.078, 8.779, 22.894], [4.664, 0.03, 21.794], [3.855, 4.002, 15.875], [9.912, 3.532, 21.794], [6.313, 5.368, 19.193], [6.076, 5.276, 21.311], [10.191, 7.089, 19.618], [9.237, 9.89, 14.926], [9.04, 6.803, 15.844], [8.478, 7.028, 23.32], [3.226, 0.03, 23.318], [3.549, 5.28, 21.506], [1.461, 0.5, 14.768], [0.785, 7.032, 23.266], [2.189, 3.49, 19.44], [6.036, 3.529, 23.269], [0.828, 8.778, 21.309], [3.226, 3.529, 23.322], [2.078, 5.279, 22.894], [8.477, 0.029, 23.318], [7.33, 8.778, 22.895], [2.462, 1.739, 17.54], [2.078, 1.777, 22.894], [2.464, 8.799, 17.649], [0.826, 5.28, 21.308], [10.172, 0.049, 19.658], [1.055, 8.782, 19.195], [4.89, 7.114, 19.648], [3.549, 1.781, 21.505], [8.8, 8.779, 21.505], [8.798, 5.281, 21.504], [8.955, 7.171, 17.901], [4.819, 5.311, 17.908], [2.153, 7.02, 19.489], [10.172, 8.863, 17.71], [8.477, 3.531, 23.321], [6.076, 1.772, 21.312], [3.508, 6.967, 18.052], [0.826, 1.771, 21.31], [3.646, 3.536, 18.034], [7.434, 10.508, 19.499], [7.329, 1.778, 22.896], [6.29, 8.771, 19.169], [3.603, 0.032, 18.055], [0.94, 5.243, 19.191], [1.06, 1.785, 19.163], [8.971, 3.33, 17.77], [4.663, 3.531, 21.798], [6.312, 1.804, 19.125], [3.226, 7.029, 23.319], [6.077, 8.777, 21.311], [2.208, 0.053, 19.474], [9.914, 0.03, 21.792], [7.329, 5.279, 22.896], [3.549, 8.78, 21.504], [0.786, 3.532, 23.264], [4.664, 7.032, 21.795], [6.036, 0.031, 23.267], [0.785, 0.03, 23.266], [7.424, 3.654, 19.057], [8.868, 10.51, 18.086], [3.816, 6.278, 15.665], [9.914, 7.03, 21.792], [7.633, 8.862, 17.518], [4.915, 1.752, 17.695], [5.928, 7.473, 15.888], [5.08, 1.072, 13.486], [8.412, 4.873, 11.996], [8.194, 9.415, 14.71], [1.684, 8.788, 14.113], [2.298, 5.062, 12.17], [4.191, 0.384, 14.008], [2.311, 5.262, 17.69], [3.432, 5.111, 15.316], [7.472, 7.08, 19.418], [3.907, 1.436, 10.001], [6.394, 4.186, 13.427], [8.515, 3.998, 15.86], [7.698, 1.633, 17.584], [1.582, 9.886, 14.433], [10.201, 1.691, 17.62], [5.898, 0.496, 12.591], [2.93, 2.428, 14.396]]}, "run_times": ["melt and quench of 2 cells with the learned potential PET-MAD, 64 runs (164 atoms): 2,156 to 4,932 s each on 4 vCPUs (AMD EPYC, Intel Xeon).", "r²SCAN relaxation, 125 runs (164 atoms): 141 to 1,114 s each on 16 vCPUs (AMD EPYC, Intel Xeon).", "HSE06 single point, 4 runs (164 atoms): 451 to 696 s each on 16 vCPUs (AMD EPYC)."]}